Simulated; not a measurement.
{"formula": "CuS2O5", "space_group": "C2/c", "property": "refractive index and optical absorption", "method": {"name": "r²SCAN+rVV10 by independent particles, moved to HSE06's gap, without excitons, local fields, phonons or spin–orbit coupling", "program": "dft", "known_error": "We have no test on magnets, and in our tests on 54 other crystals with direct gaps over 1.2 eV, it missed the refractive index measured below the gap by 3% on average."}, "notes": ["The onsets share the error of HSE06's gap. In our tests on nine magnetic oxides of copper, HSE06's gap was always wider than the measured one, by 1.4 eV on average.", "The remaining notes are on the crystal's structure and ground state.", "r²SCAN binds monovalent Cu in oxides too weakly against divalent Cu and the metal, by about 0.1 eV for each Cu atom in our test against measurement. So it makes Cu₂O unstable against CuO and Cu, though the real one is stable.", "Without a U, the gap in r²SCAN+rVV10 of a compound with moments on an open d shell can be several times too narrow.", "r²SCAN+rVV10 can choose the wrong magnetic order, or give one to a crystal that really has none."], "caution": "Some of these results are doubtful; see the notes after them.", "values": {"refractive_index_at_long_wavelengths": 1.91, "electronic_permittivity": 3.63, "refractive_index_at_589_nm": 2.01, "refractive_index_at_589_nm_by_polarisation": {"perpendicular to the bc plane": 1.86, "along b": 1.97, "along c": 2.19}, "birefringence_at_long_wavelengths": 0.21, "birefringence_at_589_nm": 0.339, "abbe_number": 8.1, "onset_of_direct_absorption_at_1_per_μm_eV": 3.16, "onset_above_band_gap_eV": 0.04, "onset_of_direct_absorption_at_10_per_μm_eV": 3.17, "direct_absorption_at_589_nm_per_μm": 0, "efficiency_of_an_ideal_solar_cell_0.5_μm_thick_by_direct_absorption_percent": 2.5}, "structure": {"cell": {"a": 12.43, "b": 4.637, "c": 8.043, "beta": 111.8}, "sites": [["Cu", "4a", 0, 0, 0], ["S", "8f", 0.1296, 0.4165, 0.3261], ["O", "4e", 0, 0.5991, 0.25], ["O", "8f", 0.1211, 0.2383, 0.4763], ["O", "8f", 0.1217, 0.2245, 0.1729]], "relaxed_in": "r²SCAN+rVV10", "starting_structure": "a calculated one from the Open Quantum Materials Database"}, "ground_state": {"method": "r²SCAN+rVV10", "program": "dft", "energy_above_hull_meV_per_atom": 101, "magnetic_order": "antiferromagnetic"}, "notes_on_the_results": {"notes": ["Every transition is moved up by 1.80 eV, which makes the least direct gap 3.16 eV, as in HSE06. The band gap in HSE06 is 3.12 eV, and without phonons nothing is absorbed between the two.", "The transition across r²SCAN+rVV10's least direct gap is weak: its Kane energy 2|p|²/m is 0.10 eV, as a mean over polarisations. No transition at that point up to 3.0 eV higher has a mean Kane energy of 1 eV. But absorption is strong just above that gap, so the transition across the least direct gap doesn't describe the edge.", "The polarisations' onsets lie close together: their spread, from where one reaches 1 per μm to where all do, is 0.04 eV.", "Up to 10 eV, the mean ε₂, smoothed by 0.1 eV, has peaks of 5.8 at 3.3 eV, 2.4 at 4.3 eV, 2.3 at 5.5 eV and 1.5 at 6.8 eV.", "Sunlight (AM1.5G) offers 1.3 mA/cm² above the band gap of 3.12 eV, of which a film 500 nm thick on a mirror, with no reflection at its front, absorbs 1.0. With only the radiative loss of a perfect absorber with that gap, a film's efficiency would be 2.5%. That is as uncertain as the absorption near the edge.", "The shift exceeds the gap that it corrects, so the strength of the absorption near the edge is uncertain. Where that absorption is strong, the index is uncertain too, even at long wavelengths. In a magnet one shift for all transitions is crude, and those within an ion's own shell, which colour many such crystals, are missing. Local fields would lower the index and the absorption most for light polarised perpendicular to its chains."]}, "run_times": {"this_property": ["HSE06 single point with band energies (32 atoms, 18 k-points, bands at 8 k-points, spin-polarised): 62 s on 16 vCPUs (AMD EPYC).", "r²SCAN+rVV10 single point with independent-particle optics (32 atoms, 96 k-points, 216 bands, k·p interpolation between the k-points, spin-polarised): 89 s on 16 vCPUs (AMD EPYC).", "r²SCAN+rVV10 single point with independent-particle optics (32 atoms, 96 k-points, 1 k-point for the optics, 41 empty bands, spin-polarised): 58 s on 16 vCPUs (AMD EPYC).", "Together these used 56 vCPU-minutes."]}}